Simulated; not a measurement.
{"formula": "BiSc6Se3S2", "space_group": "C2/m", "property": "electric field gradients and quadrupole couplings", "method": {"name": "r²SCAN", "program": "dft", "known_error": "In our tests on 74 crystals, 83 quadrupole couplings of various elements lay typically 10% from the measured ones, and within 25% four times in five, though small ones can be far off."}, "notes": ["The gradients are for atoms at rest. Vzz is the tensor's principal value of largest size. A coupling is the size of eQVzz/h, for the isotope's tabulated quadrupole moment Q (Stone, IAEA, INDC(NDS)-0833, 2021, and for Bi arXiv:2503.19488). A site's number counts its element's sites in the structure's order. The gradients are calculated with harder PAW data than usual, which can change the gradients at elements other than Bi by about a tenth.", "Spin–orbit coupling is left out, which can move the gradients at and beside Bi. In our tests it moved some heavy elements' by next to nothing, and Bi's in Bi₂Se₃ by over half."], "structure": {"cell": {"a": 16.896, "b": 3.87, "c": 7.784, "beta": 103.54}, "sites": [["Bi", "2a", 0, 0, 0], ["Sc", "4i", 0.1743, 0, 0.5705], ["Sc", "4i", 0.1763, 0, 0.1209], ["Sc", "4i", 0.4877, 0, 0.7247], ["Se", "2c", 0, 0, 0.5], ["Se", "4i", 0.3375, 0, 0.1658], ["S", "4i", 0.3307, 0, 0.6586]], "relaxed_in": "r²SCAN", "starting_structure": "a calculated one from the Alexandria database"}, "values": {"sites": {"Bi": {"Vzz_1e21_V_per_m2": -5.82, "asymmetry": 0.21, "Vzz_axis": "at 43° to its shortest bond (to Sc)", "isotope": "209Bi", "quadrupole_coupling_size_MHz": 59.3, "highest_NQR_line_MHz": 9.85}, "Sc1": {"Vzz_1e21_V_per_m2": -0.27, "asymmetry": 0.76, "isotope": "45Sc", "quadrupole_coupling_size_MHz": 1.44, "highest_NQR_line_MHz": 0.289}, "Sc2": {"Vzz_1e21_V_per_m2": -1.9, "asymmetry": 0.14, "isotope": "45Sc", "quadrupole_coupling_size_MHz": 10.1, "highest_NQR_line_MHz": 2.16}, "Sc3": {"Vzz_1e21_V_per_m2": 2.19, "asymmetry": 0.06, "isotope": "45Sc", "quadrupole_coupling_size_MHz": 11.7, "highest_NQR_line_MHz": 2.5}, "Se1": {"Vzz_1e21_V_per_m2": 5.11, "asymmetry": 0.73}, "Se2": {"Vzz_1e21_V_per_m2": 3.33, "asymmetry": 0.68}, "S": {"Vzz_1e21_V_per_m2": -0.85, "asymmetry": 0.74, "isotope": "33S", "quadrupole_coupling_size_MHz": 1.43, "highest_NQR_line_MHz": 0.779}}}, "ground_state": {"method": "r²SCAN", "program": "dft", "energy_above_hull_meV_per_atom": 90, "magnetic_order": "none"}, "notes_on_the_results": {"notes": ["By Löwdin's projections, Bi's p orbital along the axis of Vzz holds 1.37 electrons, and the two across it 1.35 each on average. These counts move charge from anions to cations, so they compare only between sites with like neighbours, and to about 0.03 electron. In our tests an imbalance of under 0.2 electron followed the gradient poorly.", "At Sc1, Sc2, Sc3, Se1, Se2 and S, a coarser mesh of k-points may change the gradient by up to a quarter, or by 0.04 × 10²¹ V/m² where it is small."]}, "run_times": {"this_property": ["r²SCAN single point with electric field gradients, 2 runs (12 atoms, 800 eV cutoff): 34 s (405 k-points) and 71 s (864 k-points) on 16 vCPUs (AMD EPYC).", "r²SCAN single point (12 atoms, 405 k-points): 22 s on 16 vCPUs (AMD EPYC).", "Together these used 34 vCPU-minutes."]}}